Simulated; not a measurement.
{"formula": "ErH3", "space_group": "P-3c1", "property": "relaxed structure and formation energy", "method": {"name": "r²SCAN", "program": "our DFT code", "known_error": "On compounds of trivalent lanthanides with 4f in the core in our tests, it missed measured volumes by 1.5% and five formation enthalpies by 0.1 eV per atom on average. Its competing phases and elements may have used one too. Put on one zero, their energies agreed within 0.13 meV per atom in nine of ten, but about one magnetic run in fifty ended in another state."}, "notes": ["A learned potential took the relaxation's first steps, and DFT finished it. No distortion of lower symmetry was looked for, except any that an order of spins or orbitals brings, so the crystal may be unstable against one.", "The hull is built from a list of measured and predicted phases of these elements, in the same method. Most of those were relaxed by a learned potential and then loosely by DFT, which in a few left the potential's cell as it was.", "The formation energy leaves out zero-point energy, which matters with so much hydrogen.", "A label such as H1 counts that element's sites, in the structure's order.", "Er is calculated as trivalent, with its 4f electrons held in the core, so their moment and levels are left out. Its PAW file is pslibrary's, regenerated with an added f projector that was set by agreement with VASP."], "caution": "Some of these results are doubtful; see the notes after them.", "values": {"formation_energy_eV_per_atom": -0.722, "energy_above_hull_meV_per_atom": 0, "band_gap_eV": 0.0, "states_at_fermi_level_per_eV_per_atom": 0.006, "unenhanced_sommerfeld_coefficient_mJ_per_K2_per_mol_of_atoms": 0.015, "density_g_per_cm3": 7.8, "volume_Å3_per_atom": 9.07, "magnetic_order_without_4f_moments": "none", "dimensions_of_bonding": 3, "is_polar": false, "nearest_neighbours_Å": {"Er–H": 2.1, "H–H": 2.1}, "neighbours": {"Er": "11 H at 2.10 to 2.48 Å and 6 Er (4 at 3.57 and 2 at 3.64 Å)", "H1": "3 Er at 2.10 Å", "H2": "3 Er at 2.10 Å", "H3": "1 H at 2.10 Å and 4 Er at 2.21 to 2.48 Å"}, "lowest_mixture_of_other_formulas": [{"formula": "Er2H5", "space_group": "I4_1/amd", "share_of_atoms": 0.875, "formation_energy_eV_per_atom": -0.735, "structure_is_by_analogy": true}, {"formula": "H2", "share_of_atoms": 0.125}], "energy_above_that_mixture_meV_per_atom": -79}, "measured": ["Measured on ErH3 (hexagonal, P-3c1): density 7.6 g/cm³ (approximate)."], "structure": {"cell": {"a": 6.219, "c": 6.497}, "sites": [["Er", "6f", 0.3375, 0, 0.25], ["H", "2a", 0, 0, 0.25], ["H", "4d", "1/3", "2/3", 0.1876], ["H", "12g", 0.0321, 0.3529, 0.9095]], "relaxed_in": "r²SCAN", "before_relaxation": {"source": "a calculated one from the Materials Project", "space_group": "P-3c1", "cell": {"a": 6.215, "c": 6.494}, "sites": [["Er", "6f", 0.3374, 0, 0.25], ["H", "2a", 0, 0, 0.25], ["H", "4d", "1/3", "2/3", 0.1883], ["H", "12g", 0.0323, 0.3526, 0.9098]]}}, "notes_on_the_results": {"notes": ["The states at the Fermi level are averaged over about 0.1 eV. The mesh of k-points doesn't resolve so few, so they and the Sommerfeld coefficient are only rough.", "The formation energy is relative to hcp Er (with weak ferromagnetic 5d moments in r²SCAN; another order or stacking of that metal may lie slightly lower) and H₂ molecules.", "Another structure of this formula, one built by analogy with a form of YH₃, in space group P6_3cm, is level with the crystal, and has nearly the same volume.", "The relaxed crystal is itself among the listed phases, one from the Materials Project, and the Materials Project or the COD lists a sample in its space group.", "Formation energies here have false steps from one lanthanide to the next. The energy above the hull mostly cancels these steps. These calculations overstate the lanthanides' contraction. In our r²SCAN tests against measured cells, insulators' volumes were typically 2% too large with Pr or Nd and 1 to 2% too small with Dy to Tm, against 0.5% too large with Y, La or Lu.", "No moments survive from a start with parallel spins.", "Any gap is under 0.05 eV, as the valence and conduction bands touch or nearly do. They are at most 0.01 eV apart.", "Its bands, in r²SCAN, touch or overlap only slightly, and that functional can close a real gap."]}, "run_times": {"relaxation_and_ground_state": ["The learned potential PET-OMat, first guess at the structure, which DFT may not use (24 atoms): 10 s on 4 vCPUs (AMD EPYC).", "Our DFT code, r²SCAN single point, 5 runs (24 atoms): from 6 s (4×4×4 k-mesh, light settings) to 13 s (4×4×4 k-mesh, spin-polarised) on 4 vCPUs (AMD EPYC), summing to 47 s.", "Our DFT code, r²SCAN relaxation (24 atoms, 5×5×5 k-mesh, 7 steps): 6 s on 16 vCPUs (AMD EPYC).", "Our DFT code, r²SCAN single point with band energies, 2 runs (24 atoms, 5×5×5 k-mesh): 9 s (bands at 100 k-points) and 11 s (bands at 395 k-points) on 16 vCPUs (AMD EPYC).", "Our DFT code, r²SCAN single point with band energies, 3 runs (24 atoms, 5×5×5 k-mesh): from 8 s (bands at 18 k-points) to 9 s (bands at 10 k-points) on 4 vCPUs (AMD EPYC), summing to 25 s.", "Together these used 12 vCPU-minutes."]}}